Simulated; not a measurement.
{"formula": "K2AgAs3Se6", "space_group": "P2_1/c", "property": "point defect", "of": {"defect": "N on Se's site", "site": ["Se", "4e", 0.2158, 0.0943, 0.9196]}, "method": {"name": "r²SCAN+rVV10 supercell at one k-point, searched from several starting structures in PBEsol, corrected for its size, and set against HSE06's band edges", "program": "VASP 6.6.1, with our DFT code for the band edges and the permittivity, and pydefect 0.10.1 for the correction", "known_error": "Twenty-four acceptors' levels were 0.26 eV from measured ones on average, and mostly too deep; formation energies were 0.5 eV off for Schottky and Frenkel pairs, nearly all in halides, and a like calculation of neutral oxygen vacancies was 0.8 eV off."}, "notes": ["Charges from +1 to −1 were calculated, in a supercell of 96 atoms whose images lie 14.7 Å apart. There, at one mean-value k-point, away from Γ, VASP relaxed twelve defect structures with PBEsol, and then, with r²SCAN+rVV10, the best at each charge that the defect held. A relaxation stops, often at its first step in the second functional, once it is predicted to gain under 4 meV more in the first or 8 meV in the second, and that gain is counted. One that runs out of steps may have up to 50 meV left. The size correction (after Kumagai and Oba) uses a static permittivity of 8.9 to 11.8 by axis. Of three sites it is on the one that is lowest at a charge of −1, by 0.74 and 0.96 eV in PBEsol. Its other charges were started only there, and on another site its levels may differ. Of the six sites that Se has, only three were calculated.", "N₂ is taken as no richer than at 1000 K and 1 bar, and all else is at 0 K.", "Only the nearest neighbours are listed, so longer bonds may be left out.", "The remaining notes are on the crystal's structure and ground state.", "r²SCAN+rVV10 puts Cu's and Ag's filled d levels too high, so such a compound's gap is typically 0.6 to 1.1 eV too narrow, and can close."], "caution": "Some of these results are doubtful; see the notes after them.", "values": {"host_band_gap_eV": 2.14, "stable_charges": [0, -1], "transition_levels": [{"charges": "0/-1", "above_valence_band_eV": 0.62, "below_conduction_band_eV": 1.52}], "formation_energy_with_fermi_level_at_valence_band_top_eV": {"+1": 3.15, "0": 2.81, "-1": 3.42}, "formation_energy_with_fermi_level_in_mid_gap_eV": 2.36, "growth_for_these_energies": {"favours_the_defect": "most", "chemical_potentials_from_elements_at_0_K_eV": {"N": -1.03, "Se": -0.32}, "in_equilibrium_with": ["elemental As", "N₂ gas at 1000 K and 1 bar", "solid KAg₃Se₂ from the Materials Project", "solid K₄As₂Se₅ from the Materials Project"]}, "unpaired_electrons": {"0": 1, "-1": 0}, "capture_of_a_carrier": {"charge_before": 0, "captures": "electron", "zero_phonon_line_eV": 1.52, "relaxation_energy_eV": 0.16, "mean_phonon_energy_meV": 26, "huang_rhys_factor": 6.0, "classical_barrier_to_nonradiative_capture_eV": 2.88, "emission_peak_if_radiative_eV": 1.36, "emission_width_at_300_K_eV": 0.22}}, "structure": {"cell": {"a": 12.598, "b": 7.504, "c": 17.93, "beta": 127.96}, "sites": [["K", "4e", 0.0846, 0.1175, 0.2399], ["K", "4e", 0.2813, 0.6331, 0.6133], ["Ag", "4e", 0.0266, 0.0097, 0.4269], ["As", "4e", 0.2816, 0.0919, 0.6575], ["As", "4e", 0.3341, 0.558, 0.3699], ["As", "4e", 0.3863, 0.169, 0.5066], ["Se", "4e", 0.0889, 0.2234, 0.056], ["Se", "4e", 0.1527, 0.6924, 0.229], ["Se", "4e", 0.2158, 0.0943, 0.9196], ["Se", "4e", 0.2522, 0.5844, 0.959], ["Se", "4e", 0.3839, 0.2098, 0.8142], ["Se", "4e", 0.4582, 0.2426, 0.6644]], "relaxed_in": "r²SCAN+rVV10", "starting_structure": "a measured one from the Crystallography Open Database"}, "ground_state": {"method": "r²SCAN+rVV10", "program": "our DFT code", "energy_above_hull_meV_per_atom": 0, "magnetic_order": "none"}, "notes_on_the_results": {"notes": ["Aligned by the mean electrostatic potential, HSE06's valence-band top lies 0.30 eV below r²SCAN+rVV10's, and its conduction-band bottom 0.27 eV above r²SCAN+rVV10's, whose gap is 1.57 eV with the supercell's settings. Unless it is said below, a deep level stays put while those edges move, so its depth changes by that edge's shift.", "No positive state was found to be stable in the gap (though the crossing (+1/0) lies only 0.34 eV inside the valence band).", "At a charge of −1, it has 2 As at 1.82 to 1.85 Å and 1 K at 2.87 Å, where Se had 2 As at 2.44 to 2.47 Å and 2 K at 3.35 to 3.42 Å (of which 1 K is now 3.72 Å away), and lies 0.6 Å off the site. At a charge of 0, with one unpaired electron, it has 2 As at 1.81 to 1.85 Å and 1 K at 2.92 Å, where Se had 2 As at 2.44 to 2.47 Å and 2 K at 3.35 to 3.42 Å (of which 1 K is now 3.80 Å away), and lies 0.7 Å off the site.", "At a charge of +1 it or the atoms near it can rearrange, but the best such structure that was found misses being stable by 0.34 eV where it comes nearest: it has 2 As at 1.92 to 2.00 Å, 1 Se at 1.94 Å and 1 K at 3.30 Å, where Se had 2 As at 2.44 to 2.47 Å and 2 K at 3.35 to 3.42 Å (of which 1 K is now 4.68 Å away), and lies 1.1 Å off the site, and 2 Se atoms have moved 1.0 to 1.2 Å towards the defect's site.", "At a charge of 0 the defect can capture an electron from the conduction-band bottom, which frees 1.52 eV. The atoms then move, by 2.3 amu^½ Å in mass-weighted distance, and give 0.16 eV to phonons, so the emission peaks at 1.36 eV. Of that relaxation, 0.06 eV is the correction for the cell's size, mostly for the ions' polarisation beyond it. The motion and its forces are only those within the cell. By the forces that set off that motion, the phonons' mean energy is 26 meV, and so the Huang–Rhys factor is 6.0. That makes the band 0.15 eV wide at half its height in the cold, and 0.22 eV at 300 K. The two states' parabolas cross 2.9 eV up, which is the classical barrier to capture without light. Any error in HSE06's gap passes into these energies. Stiff modes rule the phonons' mean energy, so the Huang–Rhys factor is a lower bound. In our tests in GaN, this method's emission peaks were 0.15 to 0.9 eV too low.", "These further numbers aren't settled. At a charge of 0 the search for a trapped hole found one that is bound by 0.66 eV, but only 22% of it lies on its leading atom. The distortion that traps the hole costs 0.32 eV, so that its light would peak at 1.16 eV."]}, "run_times": {"this_property": ["Our DFT code, r²SCAN single point, 2 runs (48 atoms): 25 s (12 k-points) and 40 s (32 k-points) on 16 vCPUs (Intel Xeon).", "Our DFT code, r²SCAN single point with band energies, 4 runs (48 atoms): from 31 s (18 k-points, bands at 4 k-points) to 2.2 min (12 k-points, bands at 55 k-points) on 16 vCPUs, summing to 5.6 min.", "Our DFT code, HSE06 single point with band energies (48 atoms, 4 k-points, bands at 3 k-points): 1.8 h on 32 vCPUs (Intel Xeon).", "Our DFT code, r²SCAN DFPT Γ-point phonons, permittivity and Born charges with their ground state (48 atoms, 12 k-points, further k-points of its own for the field's response): 22 min on 16 vCPUs (Intel Xeon).", "pydefect, finite-size charge corrections, 22 runs: 2 to 6 s each on 4 vCPUs (AMD EPYC), summing to 70 s.", "Its runs, timed or not, include those on the perfect crystal, and any on an element, but not those behind its hull of competing phases."]}}